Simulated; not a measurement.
{"formula": "BaPdS2", "space_group": "Cmcm", "property": "Bader charges", "method": {"name": "r²SCAN+rVV10, with Bader's analysis of the density", "program": "our DFT code", "known_error": "In our tests on over 100 crystals, our DFT code's and VASP's mean charges of an element differed by 0.01 e in the median, and by about 0.3 e at most, in perchlorates, where our DFT code's match a calculation with all the electrons."}, "notes": ["A Bader charge is not an oxidation state: in a salt it's usually smaller, and in an alloy it also counts how the atoms share the space.", "Our own script averages the atoms' charges, and gives any maximum of the density on a bond between two like atoms of a non-metal or metalloid to those atoms."], "caution": "The crystal's structure or ground state is in some doubt; see the notes after the results.", "values": {"mean_charges_e": {"Ba": 1.51, "Pd": 0.28, "S": -0.9}, "mean_basin_volumes_Å3": {"Ba": 26.7, "Pd": 20.7, "S": 26.9}}, "structure": {"cell": {"a": 6.783, "b": 10.661, "c": 5.6}, "sites": [["Ba", "4c", 0, 0.3497, 0.25], ["Pd", "4a", 0, 0, 0], ["S", "8g", 0.2373, 0.0965, 0.25]], "relaxed_in": "r²SCAN+rVV10", "starting_structure": "a calculated one from the Materials Project"}, "ground_state": {"method": "r²SCAN+rVV10", "program": "our DFT code", "energy_above_hull_meV_per_atom": 15, "magnetic_order": "none"}, "notes_on_the_results": {"notes": ["The remaining notes are on the crystal's structure and ground state.", "In r²SCAN+rVV10, a gap as narrow as this crystal's is often half the real one, or less."]}, "run_times": {"this_property": ["Our DFT code, r²SCAN+rVV10 single point with Bader charges (8 atoms, 192 k-points): 13 s on 4 vCPUs (AMD EPYC)."]}}